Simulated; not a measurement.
{"formula": "Zr2Zn", "space_group": "I4/mmm", "property": "vacancy", "of": {"defect": "Zn vacancy", "charge": 0}, "method": {"name": "r²SCAN supercell, relaxed in a fixed cell", "program": "dft", "known_error": "In 25 pure metals the vacancy's energy was 0.3 eV from the measured one on average and up to 1.1 eV off; no alloy or metallic compound was checked, and of magnetic compounds only two oxides, whose O vacancies were 0.3 and 0.9 eV too high."}, "notes": ["It is in a supercell of 48 atoms that repeats every 9.3 Å.", "In the compound the chemical potential of Zn is at most its element's, and wherever it is lower, the vacancy costs less by as much."], "caution": "Some of these results are doubtful; see the notes after them.", "structure": {"cell": {"a": 3.289, "c": 11.32}, "sites": [["Zr", "4e", 0, 0, 0.3439], ["Zn", "2a", 0, 0, 0]], "relaxed_in": "r²SCAN", "starting_structure": "a calculated one from the Materials Project"}, "values": {"formation_energy_with_its_atom_put_in_its_element_eV": 1.39, "the_same_with_no_atom_moved_eV": 1.59, "element_as": "hcp Zn (space group P6_3/mmc)", "change_of_net_moment_muB": 0.0}, "ground_state": {"method": "r²SCAN", "program": "dft", "energy_above_hull_meV_per_atom": 18, "magnetic_order": "none"}, "notes_on_the_results": {"notes": ["Relaxing moves the nearest atoms: 8 Zr by 0.09 Å inwards; 4 Zn by 0.05 Å outwards.", "One Zn lies 7.7 Å away, about as far as the supercell reaches, yet its bond to one Zn, which is 6.1 Å from the defect, goes from 3.29 to 3.18 Å. So the distortion may be that of the defect and its copies together, and a lone one's may differ. A learned potential (PET-OMat) gave DFT its first guess, and found no other low minimum by pushing the atoms around this vacancy."]}, "run_times": {"this_property": ["The learned potential PET-OMat, relaxations of a supercell with a vacancy (47 atoms, 1 defect position): 28 s on 16 vCPUs (AMD EPYC).", "r²SCAN relaxation in a fixed cell, 2 runs (3×3×3 k-mesh): 22 s (48 atoms, 4 steps) and 28 s (47 atoms, 5 steps) on 16 vCPUs (Intel Xeon).", "r²SCAN single point, 5 runs: from 16 s (3 atoms, 2,400 k-points) to 60 s (47 atoms, 150 k-points) on 16 vCPUs (Intel Xeon), summing to 3.0 min.", "r²SCAN single point (3 atoms, 432 k-points): 5 s on 4 vCPUs (Intel Xeon).", "Together these used 68 vCPU-minutes.", "Its runs, timed or not, include those on the perfect crystal, but not any shared ones behind its element's energy."]}}